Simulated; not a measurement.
{"material": "amorphous SiO₂/largely crystalline HfO₂ with an oxide layer of 50% Be and 50% In", "family": "dipole layers between amorphous silica and largely crystalline hafnia", "design": {"dopant": "Be", "codopant": "In", "share": 50}, "added_cations_1e14_per_cm2": {"Be": 3.63, "In": 3.63}, "method": "Learned potentials made this structure. NEP89 quenched the two films, and PET-MAD relaxed them, and then, with every mass set to 25 u, melted the middle of the stack at 5000 K, held it at 3200 K for 4.5 ps, cooled it to 1400 K in 9 ps and then to 100 K, and relaxed it. r²SCAN at 500 eV (PAW, Γ point, dipole correction) then relaxed it for up to 12 steps, towards 0.12 eV/Å. Atoms tagged 0 stayed where the potentials put them, and those tagged 2 moved as one body. The undoped stacks' and crystalline oxides' values were calculated beforehand in the DFT code, with the same PAW files. A threshold shift is the vacuum step of a blank, which is the same stack with a layer of HfO₂, less this stack's.", "check_against_measurements": "This method missed its check: for six elements, differences between mean shifts were 0.32 V off, where 0.25 was allowed and predicting no change gives 0.44. That supports a large change's direction, and not its size. The other quantities are unchecked. No measured shift was compared for Be. No measured shift was compared for In.", "limits": "There is no silicon channel, gate metal or fixed charge, and the layer was put at the interface by hand. The potentials have no explicit long-range electrostatics. PET-MAD's energies favour large dipoles more than r²SCAN's do, so it probably exaggerates differences between layers. The slab's free faces can set its gap. The melt's height is fixed by an assumed volume for each oxide, which the added thickness mostly repeats.", "note": "This is one small glass. Its step scatters from glass to glass by 0.6 to 1.2 V, depending on the layer, so only the mean of many is a prediction. A state's shares are as the DFT code divides it among the atoms, and another division would give other shares.", "zero_of_the_shifts": "The blank only adds HfO₂ to HfO₂, which should shift nothing, yet its vacuum step lies 0.26 ± 0.05 V from that of the stack with no layer, for an unknown cause. So the zero of these shifts is unsure by about that much, and those from the blank were mostly more negative than the measured ones. This layer's mean shift is negative from the blank and positive from the stack with no layer, so the calculation doesn't show which way it moves a threshold.", "threshold_shift_of_all_cells_V": {"mean": -0.078, "standard_error": 0.077, "cells": 125, "mean_from_the_stack_with_no_layer": 0.182}, "r2SCAN": {"vacuum_step_hafnia_less_silica_eV": -2.01, "slab_gap_eV": 3.163, "highest_filled_state_shares": {"Si": 0.03, "O": 0.95, "Hf": 0.0, "In": 0.01, "Be": 0.0}, "lowest_empty_state_shares": {"Si": 0.02, "O": 0.53, "Hf": 0.07, "In": 0.37, "Be": 0.01}, "threshold_shift_V": 0.536, "largest_force_left_eV_per_angstrom": 0.074, "dopants": {"Be": {"effective_coordination_number": 3.33, "oxygen_bond_angstrom": 1.596, "share_of_its_oxygens_on_Si": 0.43, "share_of_its_oxygens_on_Hf": 0.71}, "In": {"effective_coordination_number": 4.61, "oxygen_bond_angstrom": 2.102, "share_of_its_oxygens_on_Si": 0.64, "share_of_its_oxygens_on_Hf": 0.36}}, "Si_O_Si_bridges": 37, "oxygens_on_one_Si": 22, "O_O_bonds": 0}, "structure_from_the_learned_potentials": {"cell_angstrom": [10.5, 10.5, 28.0], "elements": "Si Si O O O O O Si O O Si O O O Si O O O Si O O Si Si O O O O Si O O O O Si O Si O Si O Si O O O O O Si O Si Si Si O O Si Si O O O O O O Si O O O O O Si O Si Si O Si O O O O Hf O Hf Hf Hf O O O O O O Hf Hf Hf O O O Hf Hf Hf O O O O O Hf O O O O Hf Hf O O Hf O Hf O O O Hf Hf O O O Hf Hf O O Hf O Hf Hf O Hf O Hf O O O O O O O O O O O O O In Be O O O Be O In In Be O O O Be O In O", "tags": "000111010100000011001001000110110001111011011111100000000101101100010110222122122112112112122112112122221111222212121212121111222122111111112222111111111111111111", "positions_angstrom": [[7.484, 8.54, 6.1], [7.099, 0.85, 6.088], [1.597, 6.34, 5.758], [2.92, 10.374, 13.964], [6.769, 6.531, 12.142], [8.657, 0.633, 11.373], [4.735, 9.194, 8.766], [3.475, 8.051, 11.34], [6.748, 2.186, 5.222], [7.765, 4.136, 11.94], [2.865, 2.581, 6.225], [6.34, 3.605, 7.333], [8.898, 7.745, 6.147], [1.711, 3.65, 5.788], [1.023, 4.974, 6.399], [5.766, 0.5, 6.988], [4.12, 6.658, 10.882], [8.687, 2.161, 13.436], [5.43, 6.338, 5.864], [4.28, 2.982, 5.585], [5.186, 4.435, 11.756], [6.027, 9.98, 8.239], [9.657, 0.68, 7.919], [9.727, 4.515, 9.425], [5.428, 6.012, 7.479], [2.886, 7.628, 7.714], [1.308, 4.886, 8.001], [3.84, 5.063, 11.116], [7.49, 8.94, 11.004], [9.919, 5.189, 6.207], [6.752, 0.297, 9.44], [6.408, 6.024, 19.185], [6.574, 5.019, 8.115], [10.076, 2.051, 8.713], [5.82, 3.424, 5.792], [1.516, 3.114, 9.91], [9.077, 3.51, 12.559], [5.406, 0.856, 14.023], [1.349, 7.115, 15.979], [6.456, 7.503, 5.434], [3.583, 4.517, 9.598], [9.979, 4.572, 13.461], [7.07, 8.876, 7.648], [2.499, 7.07, 17.08], [6.605, 5.128, 11.35], [6.562, 4.967, 9.721], [7.718, 9.051, 15.154], [4.036, 0.535, 14.941], [8.082, 10.23, 10.207], [3.097, 2.569, 7.824], [2.08, 8.963, 5.628], [1.762, 10.338, 6.459], [2.645, 7.499, 6.11], [8.332, 1.097, 7.108], [2.472, 10.2, 7.902], [7.482, 9.965, 5.288], [10.321, 6.966, 8.158], [2.578, 8.689, 10.131], [4.007, 6.961, 5.42], [10.128, 6.114, 9.592], [3.458, 1.917, 15.603], [2.395, 1.121, 5.704], [9.263, 10.077, 9.063], [0.82, 6.111, 10.695], [0.201, 0.15, 6.788], [9.241, 6.435, 7.037], [7.943, 5.784, 7.728], [10.408, 3.129, 9.85], [3.154, 8.936, 8.636], [4.479, 9.191, 11.804], [2.412, 3.795, 8.766], [5.884, 4.93, 5.136], [5.439, 4.23, 20.848], [5.441, 7.731, 20.841], [7.966, 0.737, 21.042], [0.071, 7.788, 18.691], [7.963, 7.735, 21.039], [4.182, 0.73, 22.425], [7.701, 2.969, 17.698], [9.432, 4.233, 22.437], [2.712, 7.727, 21.032], [6.549, 1.455, 16.964], [0.938, 1.092, 16.864], [0.192, 0.743, 20.844], [8.837, 6.756, 10.235], [1.145, 5.909, 19.104], [4.184, 4.228, 22.43], [9.855, 4.944, 15.645], [5.399, 0.675, 18.607], [5.472, 2.482, 22.805], [3.204, 4.463, 17.59], [0.188, 4.23, 20.854], [9.432, 7.734, 22.426], [7.404, 6.368, 17.317], [0.08, 4.067, 18.732], [3.033, 2.476, 22.86], [7.956, 8.346, 16.571], [8.142, 5.801, 15.516], [0.224, 9.485, 22.788], [6.294, 4.418, 17.257], [1.6, 9.481, 21.321], [0.19, 7.729, 20.843], [2.716, 0.733, 21.034], [3.033, 9.478, 22.846], [5.563, 7.537, 17.036], [0.2, 0.634, 18.725], [4.939, 4.384, 18.763], [4.126, 2.266, 18.446], [8.282, 5.988, 22.858], [9.436, 0.734, 22.428], [5.443, 0.74, 20.846], [1.596, 2.48, 21.334], [8.915, 4.768, 17.791], [5.472, 9.481, 22.792], [9.445, 9.7, 18.255], [6.848, 5.983, 21.33], [2.539, 2.613, 17.203], [7.964, 4.234, 21.051], [4.407, 10.038, 16.198], [3.034, 5.983, 22.856], [4.884, 7.861, 18.884], [6.851, 9.485, 21.329], [9.377, 2.307, 18.688], [8.194, 8.788, 13.631], [1.333, 9.247, 13.546], [8.649, 7.374, 18.646], [4.181, 7.728, 22.42], [1.596, 5.978, 21.333], [8.285, 9.484, 22.857], [1.143, 5.995, 12.645], [0.222, 5.985, 22.804], [6.848, 2.484, 21.336], [6.758, 9.438, 19.025], [1.433, 2.486, 19.126], [0.758, 3.844, 16.834], [6.118, 8.793, 14.823], [4.145, 9.666, 18.88], [0.04, 0.344, 13.494], [1.271, 9.427, 19.202], [8.771, 2.871, 15.83], [8.284, 2.483, 22.864], [5.472, 5.982, 22.797], [0.224, 2.48, 22.807], [2.712, 4.229, 21.048], [1.233, 8.601, 15.353], [7.023, 1.714, 14.889], [5.185, 8.721, 16.052], [1.17, 5.948, 14.827], [0.03, 7.732, 12.876], [10.043, 2.866, 11.428], [2.656, 5.896, 18.123], [3.85, 6.148, 19.143], [10.064, 1.192, 15.357], [6.212, 9.073, 12.684], [9.399, 0.962, 12.584], [2.681, 4.856, 12.212], [8.269, 0.087, 15.38], [2.474, 7.719, 12.613], [8.085, 8.918, 18.187], [6.556, 2.517, 19.282], [8.641, 7.47, 12.057], [10.466, 6.788, 16.804]]}, "structure_after_r2SCAN": {"cell_angstrom": [10.5, 10.5, 28.0], "elements": "Si Si O O O O O Si O O Si O O O Si O O O Si O O Si Si O O O O Si O O O O Si O Si O Si O Si O O O O O Si O Si Si Si O O Si Si O O O O O O Si O O O O O Si O Si Si O Si O O O O Hf O Hf Hf Hf O O O O O O Hf Hf Hf O O O Hf Hf Hf O O O O O Hf O O O O Hf Hf O O Hf O Hf O O O Hf Hf O O O Hf Hf O O Hf O Hf Hf O Hf O Hf O O O O O O O O O O O O O In Be O O O Be O In In Be O O O Be O In O", "tags": "000111010100000011001001000110110001111011011111100000000101101100010110222122122112112112122112112122221111222212121212121111222122111111112222111111111111111111", "positions_angstrom": [[7.484, 8.54, 6.1], [7.099, 0.85, 6.088], [1.597, 6.34, 5.758], [2.948, 10.523, 13.994], [6.777, 6.613, 12.082], [8.631, 0.804, 11.29], [4.735, 9.194, 8.766], [3.433, 8.15, 11.329], [6.748, 2.186, 5.222], [7.73, 4.224, 11.888], [2.865, 2.581, 6.225], [6.34, 3.605, 7.333], [8.898, 7.745, 6.147], [1.711, 3.65, 5.788], [1.023, 4.974, 6.399], [5.766, 0.5, 6.988], [4.076, 6.743, 10.881], [8.74, 2.362, 13.389], [5.43, 6.338, 5.864], [4.28, 2.982, 5.585], [5.148, 4.56, 11.776], [6.027, 9.98, 8.239], [9.657, 0.68, 7.919], [9.747, 4.512, 9.407], [5.428, 6.012, 7.479], [2.886, 7.628, 7.714], [1.308, 4.886, 8.001], [3.789, 5.148, 11.125], [7.55, 9.013, 11.006], [9.919, 5.189, 6.207], [6.727, 0.322, 9.425], [5.993, 6.352, 19.039], [6.574, 5.019, 8.115], [10.076, 2.051, 8.713], [5.82, 3.424, 5.792], [1.529, 3.1, 9.907], [9.078, 3.702, 12.506], [5.078, 1.611, 14.061], [1.053, 7.453, 15.931], [6.456, 7.503, 5.434], [3.545, 4.563, 9.621], [9.879, 4.841, 13.376], [7.07, 8.876, 7.648], [2.154, 7.418, 17.085], [6.569, 5.196, 11.309], [6.509, 4.984, 9.707], [7.473, 9.299, 15.001], [3.854, 0.987, 14.931], [8.066, 10.321, 10.2], [3.097, 2.569, 7.824], [2.08, 8.963, 5.628], [1.762, 10.338, 6.459], [2.645, 7.499, 6.11], [8.332, 1.097, 7.108], [2.472, 10.2, 7.902], [7.482, 9.965, 5.288], [10.321, 6.966, 8.158], [2.524, 8.742, 10.118], [4.007, 6.961, 5.42], [10.095, 6.116, 9.588], [2.935, 2.198, 15.517], [2.395, 1.121, 5.704], [9.257, 10.093, 9.068], [0.756, 6.196, 10.719], [0.201, 0.15, 6.788], [9.241, 6.435, 7.037], [7.943, 5.784, 7.728], [10.426, 3.134, 9.832], [3.154, 8.936, 8.636], [4.494, 9.26, 11.73], [2.416, 3.8, 8.764], [5.884, 4.93, 5.136], [4.976, 4.56, 20.721], [4.978, 8.061, 20.714], [7.504, 1.067, 20.915], [-0.358, 8.138, 18.582], [7.501, 8.065, 20.912], [3.72, 1.06, 22.298], [7.328, 3.302, 17.599], [8.969, 4.563, 22.31], [2.25, 8.057, 20.905], [6.399, 1.686, 16.884], [0.516, 1.419, 16.779], [-0.271, 1.073, 20.717], [8.75, 6.655, 10.239], [0.731, 6.238, 19.0], [3.721, 4.558, 22.304], [9.519, 5.271, 15.564], [4.99, 0.915, 18.353], [5.01, 2.812, 22.678], [2.812, 4.782, 17.495], [-0.275, 4.56, 20.727], [8.97, 8.063, 22.299], [7.002, 6.687, 17.186], [-0.329, 4.401, 18.634], [2.57, 2.806, 22.733], [7.544, 8.713, 16.488], [7.803, 6.108, 15.415], [-0.239, 9.815, 22.661], [5.912, 4.74, 17.113], [1.138, 9.811, 21.194], [-0.273, 8.059, 20.716], [2.254, 1.063, 20.908], [2.571, 9.808, 22.719], [5.179, 7.895, 16.868], [-0.265, 0.969, 18.61], [4.563, 4.656, 18.628], [3.739, 2.538, 18.276], [7.82, 6.318, 22.732], [8.973, 1.064, 22.302], [4.98, 1.07, 20.719], [1.134, 2.81, 21.207], [8.545, 5.117, 17.68], [5.009, 9.811, 22.666], [8.994, 10.035, 18.169], [6.386, 6.313, 21.203], [2.116, 2.942, 17.128], [7.501, 4.564, 20.924], [4.375, 10.578, 16.256], [2.571, 6.313, 22.73], [4.436, 8.132, 18.729], [6.388, 9.815, 21.202], [8.962, 2.667, 18.64], [8.019, 8.528, 13.707], [1.34, 9.517, 13.474], [8.234, 7.692, 18.523], [3.718, 8.058, 22.293], [1.133, 6.308, 21.206], [7.822, 9.814, 22.73], [1.145, 6.202, 12.667], [-0.24, 6.315, 22.678], [6.386, 2.814, 21.209], [6.328, 9.745, 18.901], [1.018, 2.808, 19.021], [0.379, 4.187, 16.746], [5.855, 9.255, 14.623], [3.715, 9.938, 18.74], [0.084, 0.594, 13.318], [0.827, 9.773, 19.081], [8.45, 3.211, 15.727], [7.822, 2.813, 22.737], [5.009, 6.312, 22.67], [-0.238, 2.81, 22.681], [2.25, 4.559, 20.921], [0.993, 8.926, 15.272], [6.855, 2.019, 14.793], [5.008, 9.166, 15.941], [0.946, 6.261, 14.804], [0.089, 8.01, 12.728], [10.055, 2.933, 11.437], [2.26, 6.194, 18.084], [3.448, 6.415, 19.096], [9.852, 1.484, 15.12], [6.132, 8.578, 12.559], [9.507, 1.281, 12.363], [2.629, 4.99, 12.233], [8.094, 0.315, 15.022], [2.503, 7.863, 12.655], [7.651, 9.238, 18.079], [6.101, 2.914, 19.138], [8.768, 7.622, 11.952], [10.12, 7.152, 16.681]]}, "run_times": ["melt and quench of 2 cells with the learned potential PET-MAD, 64 runs (162 atoms): 2,107 to 5,176 s each on 4 vCPUs (AMD EPYC, Intel Xeon).", "r²SCAN relaxation, 128 runs (162 atoms): 114 to 849 s each on 16 vCPUs (AMD EPYC, Intel Xeon).", "HSE06 single point, 4 runs (162 atoms): 663 to 802 s each on 16 vCPUs (Intel Xeon)."]}